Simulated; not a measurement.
{"formula": "Ni3TeO6", "space_group": "R-3", "property": "refractive index and optical absorption", "method": {"name": "r²SCAN+U by independent particles, moved to HSE06's gap, without excitons, local fields, phonons or spin–orbit coupling", "program": "dft", "known_error": "We have no test on magnets, and in our tests on 54 other crystals with direct gaps over 1.2 eV, it missed the refractive index measured below the gap by 3% on average."}, "notes": ["In a magnet one shift for all transitions is crude, and those within an ion's own shell, which colour many such crystals, are missing. Its magnetic order, with its orbitals, has less symmetry than the given structure, and so adds to any difference between polarisations. Domains, or warmth, would average that part out. If p, d or f levels of Te form a band edge, spin–orbit coupling mixes them, which can brighten a weak or forbidden transition, though not one that parity forbids, and can shrink the spread between polarisations.", "The onsets share the error of HSE06's gap. In our tests on 44 magnetic insulators of 3d metals, HSE06 missed the measured gap, mostly an edge of absorption, by 0.7 eV on average, and was usually too wide.", "The remaining notes are on the crystal's structure and ground state.", "In our tests on oxides of divalent Mn or Ni, the gap in r²SCAN with a U was mostly too narrow, by up to 1.8 eV.", "r²SCAN+U can choose the wrong magnetic order, or give one to a crystal that really has none."], "caution": "Some of these results are doubtful; see the notes after them.", "structure": {"cell": {"a": 8.555, "c": 10.311}, "sites": [["Ni", "18f", 0.0446, 0.2644, 0.2088], ["Te", "3a", 0, 0, 0], ["Te", "3b", 0, 0, 0.5], ["O", "18f", 0.0259, 0.1882, 0.8837], ["O", "18f", 0.0302, 0.2026, 0.3989]], "relaxed_in": "r²SCAN+U (U = 2.4 eV on Ni)", "starting_structure": "a calculated one from the Alexandria database"}, "values": {"refractive_index_at_long_wavelengths": 2.01, "electronic_permittivity": 4.04, "refractive_index_at_589_nm": 2.06, "refractive_index_at_589_nm_by_polarisation": {"across c": 2.07, "along c": 2.05}, "birefringence_at_long_wavelengths": 0.019, "birefringence_at_589_nm": 0.022, "abbe_number": 28, "onset_of_direct_absorption_at_1_per_μm_eV": 4.0, "onset_above_band_gap_eV": 0.24, "onset_of_direct_absorption_at_10_per_μm_eV": 4.85, "direct_absorption_at_589_nm_per_μm": 0, "efficiency_of_an_ideal_solar_cell_0.5_μm_thick_by_direct_absorption_percent": 0.1}, "ground_state": {"method": "r²SCAN+U", "program": "dft", "energy_above_hull_meV_per_atom": 39, "magnetic_order": "antiferromagnetic"}, "notes_on_the_results": {"notes": ["Every transition is moved up by 0.99 eV, which makes the least direct gap 3.79 eV, as in HSE06. The band gap in HSE06 is 3.77 eV, and without phonons nothing is absorbed between the two.", "The transition across r²SCAN+U's least direct gap, at Γ, is weak: its Kane energy 2|p|²/m is 0.22 eV, as a mean over polarisations (0.31 across c and 0.04 along c). The first transition at that point whose mean Kane energy is 1 eV or more lies 0.58 eV higher.", "Some polarisation reaches 1 per μm at 3.91 eV, and at 4.14 eV all of them do, a spread of 0.24 eV. By axis, it is first reached at 4.04 eV across c and 3.94 eV along c.", "Up to 11 eV, the mean ε₂, smoothed by 0.1 eV, has a peak of 3.7 at 5.5 eV.", "The order of its spins splits polarisations that the given structure makes alike, so the spread of the onsets is unsure, and the birefringence may owe something to that order.", "The remaining notes are on the crystal's structure and ground state.", "The crystal lies 39 meV per atom above another structure of this formula, a measured one (COD 2211031) in space group R3."]}, "run_times": {"this_property": ["HSE06 single point with band energies (20 atoms, 36 k-points, bands at 7 k-points, spin-polarised): 2.2 min on 16 vCPUs (AMD EPYC).", "r²SCAN+U single point with independent-particle optics (20 atoms, 196 k-points, 98-point k-mesh for the optics, 188 bands, k·p interpolation between the k-points, spin-polarised): 2.8 min on 16 vCPUs (AMD EPYC).", "r²SCAN+U single point with independent-particle optics (20 atoms, 196 k-points, 1 k-point for the optics, 60 empty bands, spin-polarised): 3.1 min on 16 vCPUs (AMD EPYC).", "Together these used 2.2 vCPU-hours."]}}